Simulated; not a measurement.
{"formula": "Tl3VS4", "space_group": "I-43m", "property": "the gap in a hybrid whose share of exact exchange follows the crystal's screening", "method": {"name": "a dielectric-dependent hybrid, starting from the crystal as relaxed in r²SCAN+rVV10", "program": "dft", "run_in": "DD-r²SCANH with spin–orbit coupling", "in_general": "DD-r²SCANH is r²SCAN with a share 1/ε∞ of exact exchange at every range. Elements beyond Ni bring spin–orbit coupling, except beside some lanthanides. Zero-point motion, narrowing wide gaps by up to 1 eV, is omitted. Allowing for both, over 39 solids (Riemelmoser et al., 2026, Nat. Commun. 17, 8323) its mean error was 0.1 eV for gaps under 4.5 eV and 0.4 above. HSE06 rivals it only below 2 eV. The DFT code gives the permittivity and the levels, and our own scripts find the band edges among them.", "caveats": ["This hybrid has no fitted number, but its authors chose r²SCAN as its base by agreement with measured band gaps, and this crystal may have been among those compared."]}, "notes": ["That share is the inverse of the electronic permittivity, which by perturbation theory in r²SCAN is 7.44."], "structure": {"cell": {"a": 7.503}, "sites": [["Tl", "6b", 0, 0.5, 0.5], ["V", "2a", 0, 0, 0], ["S", "8c", 0.1657, 0.1657, 0.1657]], "relaxed_in": "r²SCAN+rVV10", "starting_structure": "a measured one from the Crystallography Open Database"}, "values": {"band_gap_by_DD-r²SCANH_in_eV": 2.86, "excess_of_the_least_direct_gap_over_the_band_gap_by_DD-r²SCANH_in_eV": 0.02, "electronic_permittivity_by_r²SCAN": 7.44}, "notes_on_the_results": {"notes": ["The DFT code calculated the crystal as relaxed in r²SCAN+rVV10, with no atom moved, in the dielectric-dependent hybrid DD-r²SCANH, which here is r²SCAN with 13.4% exact exchange at every range.", "Band gap in DD-r²SCANH, with spin–orbit coupling: 2.86 eV, indirect, from N to H. The least direct gap is 2.87 eV, at N. Without the coupling the band gap is 2.90 eV, and direct."]}, "run_times": {"this_calculation": ["r²SCAN DFPT permittivity and Born charges with their ground state (8 atoms, 5×5×5 k-mesh, 5×5×5 k-mesh for the density and further k-points of its own for the field's response): 11 s on 4 vCPUs (AMD EPYC).", "r²SCAN-based global hybrid single point (8 atoms, 4×4×4 k-mesh): 10 s on 16 vCPUs (AMD EPYC).", "r²SCAN+SOC single point with band energies (8 atoms, 3×3×3 k-mesh, with a search for the band edges over many further k-points): 6 s on 16 vCPUs (AMD EPYC).", "r²SCAN-based global hybrid+SOC single point (8 atoms, 4×4×4 k-mesh): 1.9 min on 16 vCPUs (AMD EPYC).", "Together these used 35 vCPU-minutes."]}}